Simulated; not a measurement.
{"formula": "PdZn3", "space_group": "I4/mmm", "property": "relaxed structure and formation energy", "method": {"name": "r²SCAN", "program": "dft", "known_error": "On alloys and other crystals with few anions or none in our tests, it missed measured formation enthalpies by 0.05 eV per atom and volumes by 1.5% on average. Its competing phases and elements may have used any of our builds. Put on one zero, their energies agreed within 0.13 meV per atom in nine of ten, but about one magnetic run in fifty ended in another state."}, "notes": ["A learned potential took the relaxation's first steps, and DFT finished it. No distortion of lower symmetry was looked for, except any that an order of spins or orbitals brings, so the crystal may be unstable against one.", "The hull is built from a list of measured and predicted phases of these elements, in the same method. Most of those were relaxed by a learned potential and then loosely by DFT, which in a few left the potential's cell as it was.", "In our tests the cohesive energies of 22 transition metals missed by 0.4 eV per atom on average, and a compound carries its elements' errors in proportion.", "The states at the Fermi level are averaged over about 0.1 eV.", "A label such as Zn1 counts that element's sites, in the structure's order.", "The formation energy is relative to fcc Pd (ferromagnetic in r²SCAN, unlike the real metal; the moments lower that metal by about 10 meV per Pd atom) and hcp Zn."], "structure": {"cell": {"a": 3.8, "c": 15.356}, "sites": [["Pd", "4e", 0, 0, 0.1235], ["Zn", "4c", 0, 0.5, 0], ["Zn", "4d", 0, 0.5, 0.25], ["Zn", "4e", 0, 0, 0.3746]], "relaxed_in": "r²SCAN", "before_relaxation": {"source": "a calculated one from the Alexandria database", "space_group": "I4/mmm", "cell": {"a": 3.865, "c": 15.465}, "sites": [["Pd", "4e", 0, 0, 0.1236], ["Zn", "4c", 0, 0.5, 0], ["Zn", "4d", 0, 0.5, 0.25], ["Zn", "4e", 0, 0, 0.3747]]}}, "values": {"formation_energy_eV_per_atom": -0.357, "energy_above_hull_meV_per_atom": 19, "cohesive_energy_eV_per_atom": 2.49, "band_gap_eV": 0.0, "states_at_fermi_level_per_eV_per_atom": 0.27, "unenhanced_sommerfeld_coefficient_mJ_per_K2_per_mol_of_atoms": 0.64, "density_g_per_cm3": 9.07, "volume_Å3_per_atom": 13.86, "magnetic_order": "none", "dimensions_of_bonding": 3, "is_polar": false, "nearest_neighbours_Å": {"Pd–Zn": 2.68, "Zn–Zn": 2.69}, "neighbours": {"Pd": "12 Zn (4 at 2.68, 4 at 2.69 and 4 at 2.72 Å) [cuboctahedron]", "Zn1": "4 Pd at 2.68 Å and 8 Zn (4 at 2.69 and 4 at 2.70 Å) [cuboctahedron]", "Zn2": "8 Zn (4 at 2.69 and 4 at 2.70 Å) and 4 Pd at 2.72 Å [cuboctahedron]", "Zn3": "4 Pd at 2.69 Å and 8 Zn at 2.70 Å [cuboctahedron]"}, "shortest_distances_of_other_pairs_Å": {"Pd–Pd": 3.79}, "lowest_mixture_of_other_formulas": [{"formula": "Pd3Zn10", "space_group": "Cm", "share_of_atoms": 0.542, "formation_energy_eV_per_atom": -0.346, "structure_is_from": "the Materials Project"}, {"formula": "Pd3Zn8", "space_group": "C2/m", "share_of_atoms": 0.458, "formation_energy_eV_per_atom": -0.388, "structure_is_from": "Alexandria"}], "energy_above_that_mixture_meV_per_atom": 8}, "notes_on_the_results": {"notes": ["The crystal lies 19 meV per atom above another structure of this formula, one from the Materials Project in space group I4/mmm too but with its atoms arranged differently. That structure has a formation energy of −0.376 eV per atom and 13.8 Å³ per atom, and is listed with 4 atoms in its primitive cell. On its own mesh of k-points, that structure's gap is zero in r²SCAN.", "No lower state came from starting with parallel spins."]}, "run_times": {"relaxation_and_ground_state": ["The learned potential PET-MAD, first guess at the structure, which DFT may not use (8 atoms): 11 s on 4 vCPUs (AMD EPYC).", "r²SCAN single point, 5 runs (8 atoms): from 6 s (400 k-points, light settings) to 11 s (800 k-points) on 4 vCPUs (AMD EPYC), summing to 45 s.", "r²SCAN relaxation (8 atoms, 400 k-points, 10 steps): 25 s on 4 vCPUs (AMD EPYC).", "r²SCAN relaxation (8 atoms, 800 k-points, 6 steps): 15 s on 16 vCPUs (AMD EPYC).", "r²SCAN single point with band energies (8 atoms, 512 k-points, bands at 172 k-points): 20 s on 4 vCPUs (AMD EPYC).", "Together these used 11 vCPU-minutes."]}}